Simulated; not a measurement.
{"formula": "CaSn2S3", "space_group": "I4/mmm", "property": "Seebeck coefficient against doping and temperature", "of": {"carriers": "electrons"}, "method": {"name": "Boltzmann equation at a constant relaxation time, on HSE06's bands with spin–orbit coupling, as our own script fitted them to its levels and r²SCAN's", "program": "The DFT code and BoltzTraP2 26.3.1", "known_error": "In our tests on 16 doped crystals with gaps under 1 eV in r²SCAN, it missed 66 measured coefficients by 20 μV/K in the median, and nine in ten by under 70. Our checks add no k-points between the lines that a note describes, so a value can occasionally be off by several times what they show, above all where many bands cross near an edge, as in a supercell."}, "notes": ["The undoped values hang on the gap, and the coefficient above all on the assumption that electrons and holes have the same relaxation time. At 300 K they hold only for a perfect crystal, since a real one's defects can outnumber so few carriers.", "Each mass is that of one parabolic band with as many electrons and the same conductivity or Seebeck coefficient. Those are of the electrons alone, and count the undoped crystal's own among them.", "The values without an axis are for grains of all orientations side by side.", "While one sign of carrier conducts, the coefficient depends on how the relaxation time changes with energy, and not on its length. The second set of values has scattering in proportion to the density of states, which in doped crystals missed measurements by more, nearly always falling short, and sometimes had the wrong sign.", "Doping only moves the Fermi level in the static crystal's bands, which is crude at 10²¹ per cm³. Phonon drag and polarons are left out, and whether the crystal can be so doped or so heated isn't calculated."], "caution": "Some of these results are doubtful; see the notes after them.", "structure": {"cell": {"a": 4.086, "c": 17.423}, "sites": [["Ca", "2a", 0, 0, 0], ["Sn", "4e", 0, 0, 0.3358], ["S", "2b", 0, 0, 0.5], ["S", "4e", 0, 0, 0.1625]], "relaxed_in": "r²SCAN", "starting_structure": "a calculated one from the Alexandria database"}, "values": {"net_doping_per_cm3": [1e+18, 1e+19, 1e+20, 1e+21], "seebeck_coefficient_microvolt_per_K": {"300 K": [-470, -272, -87, -27], "600 K": [-331, -334, -145, -50], "900 K": [21, -261, -186, -73]}, "seebeck_coefficient_with_scattering_by_density_of_states_microvolt_per_K": {"300 K": [-457, -259, -73, 6], "600 K": [-170, -311, -122, 3], "900 K": [116, -174, -151, -6]}, "seebeck_coefficient_by_axis_microvolt_per_K": {"a": {"300 K": [-470, -272, -87, -27], "600 K": [-330, -333, -144, -50], "900 K": [23, -259, -186, -73]}, "c": {"300 K": [-468, -271, -94, -29], "600 K": [-344, -342, -156, -54], "900 K": [-60, -298, -201, -83]}}, "conductivity_over_relaxation_time_1e18_per_ohm_m_s": {"300 K": [0.14, 1.3, 12, 72], "600 K": [0.17, 1.2, 11, 72], "900 K": [0.91, 1.4, 10, 71]}, "conductivity_over_relaxation_time_by_axis_1e18_per_ohm_m_s": {"a": {"300 K": [0.2, 2.0, 18, 100], "600 K": [0.24, 1.8, 16, 100], "900 K": [1.3, 2.0, 15, 100]}, "c": {"300 K": [0.012, 0.12, 1.1, 9.4], "600 K": [0.015, 0.11, 1.1, 9.0], "900 K": [0.079, 0.13, 1.1, 8.9]}}, "undoped_seebeck_coefficient_microvolt_per_K": {"300 K": 234, "600 K": 109, "900 K": 74}, "undoped_seebeck_coefficient_with_scattering_by_density_of_states_microvolt_per_K": {"300 K": 605, "600 K": 258, "900 K": 153}, "undoped_seebeck_coefficient_by_axis_microvolt_per_K": {"a": {"300 K": 230, "600 K": 110, "900 K": 76}, "c": {"300 K": 337, "600 K": 82, "900 K": -7}}, "undoped_conductivity_over_relaxation_time_1e18_per_ohm_m_s": {"300 K": 0.00056, "600 K": 0.13, "900 K": 0.93}, "undoped_conductivity_over_relaxation_time_by_axis_1e18_per_ohm_m_s": {"a": {"300 K": 0.00081, "600 K": 0.18, "900 K": 1.4}, "c": {"300 K": 6.1e-05, "600 K": 0.012, "900 K": 0.079}}, "undoped_carriers_of_each_sign_per_cm3": {"300 K": 1500000000000000.0, "600 K": 4e+17, "900 K": 3.3e+18}, "fermi_level_above_the_conduction_band_bottom_eV": {"300 K": [-0.09, -0.02, 0.08, 0.45], "600 K": [-0.21, -0.09, 0.06, 0.43], "900 K": [-0.26, -0.17, 0.02, 0.41]}, "conductivity_mass_in_electron_masses": {"300 K": [0.21, 0.21, 0.23, 0.39], "600 K": [0.23, 0.23, 0.25, 0.39], "900 K": [0.26, 0.26, 0.27, 0.4]}, "seebeck_mass_in_electron_masses": {"300 K": [0.83, 0.81, 0.66, 0.89], "600 K": [0.69, 0.68, 0.62, 0.84], "900 K": [0.64, 0.64, 0.62, 0.84]}, "highest_power_factor_over_relaxation_time_1e10_W_per_m_K2_s": {"300 K": 13, "600 K": 24, "900 K": 38}, "doping_at_that_power_factor_per_cm3": {"300 K": 3e+19, "600 K": 7e+19, "900 K": 1e+21}, "seebeck_coefficient_at_that_power_factor_microvolt_per_K": {"300 K": -169, "600 K": -172, "900 K": -73}, "with_a_coefficient_of_at_least_100_microvolt_per_K": {"highest_power_factor_over_relaxation_time_1e10_W_per_m_K2_s": {"900 K": 37}, "doping_at_that_power_factor_per_cm3": {"900 K": 1e+20}, "seebeck_coefficient_at_that_power_factor_microvolt_per_K": {"900 K": -161}}, "gap_of_these_bands_eV": 0.47}, "ground_state": {"method": "r²SCAN", "program": "dft", "energy_above_hull_meV_per_atom": 75, "magnetic_order": "none"}, "notes_on_the_results": {"notes": ["The bands are r²SCAN's, corrected by a fit to HSE06's own levels at 43 k-points. Near the edges the fit misses a point that is left out of it by about 1 meV, on average.", "The bands have a gap of 0.47 eV, against a gap of 0.32 eV in r²SCAN with spin–orbit coupling.", "Within 0.3 eV of their bottom, the conduction bands have minima at the zone-boundary point k = (0.5, 0, 0.5) (4 valleys). Here k is in the reciprocal axes of the conventional cell. Valleys with a barrier of under 15 meV between them count as one. Where two bands cross, the interpolation can make the crossing look like a valley.", "The sums count the calculated bands' states within 1.2 eV of the band edges, with BoltzTraP2's limit on the Fermi function's argument (fd._FD_XMAX) set to 60. For the second set, our script finds the mean squared velocity at each energy in bins of 0.005 meV, on up to eight randomly shifted k-meshes.", "BoltzTraP2 interpolated the bands from 388 k-points that symmetry leaves distinct, and misses further points near the edges by about 1 meV. The crystal's lattice planes lie up to 8.7 Å apart, so each k-point near a band edge was put on a line of 12 across the zone, at right angles to those planes. As a check, the sums were repeated with lines of half as many, and with a Fourier series that is smoother from one line to the next, each time with other random shifts. That changes the given tables of Seebeck coefficients and conductivities by 2% or less, with a coefficient's size taken as at least 86 μV/K and at most 500.", "The undoped crystal's own electrons and holes change the coefficient by 10 μV/K or more up to 10¹⁸ per cm³ at 600 K and up to 10¹⁹ at 900 K, and the second set's often at heavier doping and lower temperature too. Those values, of which some even have their sign reversed, hang on the gap, and on giving electrons and holes the same relaxation time.", "The highest power factor is sought among the dopings of 10¹⁷ to 10²¹ per cm³ that give the coefficient the carriers' own sign, and leave the Fermi level within 0.5 eV of the gap. At 900 K it is still rising at one of those limits. At 900 K its coefficient is under 100 μV/K in size, so the carriers' own conduction of heat would leave a poor thermoelectric.", "The remaining notes are on the crystal's structure and ground state.", "In r²SCAN, a gap as narrow as this crystal's is often half the real one, or less."]}, "run_times": {"this_property": ["r²SCAN+SOC single point with band energies, 4 runs (6 atoms, 147 k-points): from 12 s (bands at 84 k-points) to 29 s (bands at 83 k-points) on 16 vCPUs (Intel Xeon), summing to 70 s.", "r²SCAN+SOC single point with band energies, 2 runs (6 atoms, 147 k-points): 19 s (bands at 16 k-points) and 21 s (bands at 12 k-points) on 4 vCPUs (Intel Xeon).", "Gaussian-process model of a hybrid's correction to the bands, 3 runs: 1 s each on 4 vCPUs (AMD EPYC), summing to 3 s.", "HSE06+SOC single point with band energies, 2 runs (6 atoms, 75 k-points, light settings): 51 s (bands at 13 k-points) and 1.8 min (bands at 18 k-points) on 16 vCPUs (Intel Xeon).", "r²SCAN+SOC single point with band energies (6 atoms, 147 k-points, bands at 108 k-points): 18 s on 16 vCPUs (Intel Xeon).", "BoltzTraP2, band interpolation and Boltzmann transport, 3 runs (6 atoms, 5 bands): from 13 s to 20 s (both of those: 388 irreducible k-points) on 4 vCPUs (AMD EPYC), summing to 51 s.", "BoltzTraP2, band interpolation and search for valleys (6 atoms, 5 bands, 286 irreducible k-points): 14 s on 4 vCPUs (AMD EPYC).", "Together these used 73 vCPU-minutes."]}}